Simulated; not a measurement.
{"formula": "MgIn2CrF6", "space_group": "I4/mmm", "property": "orbital make-up of the electronic states", "method": {"name": "r²SCAN+U (U = 1 eV on Cr), with Löwdin's projections of the states", "program": "our DFT code", "known_error": "In our tests on eleven compounds of Cr to Ni, VASP's U, which acts on other orbitals than our DFT code's, gave the d states 1 to 9 points more of the valence edge, in one made the lowest empty state another band's, and moved the d states' centre up by up to 0.4 eV and the anion's p down by up to 0.6 in the five where those were compared, while another choice of orbitals often changes a share by 10 to 60% of itself."}, "notes": ["Our DFT code projects the states on free atoms' orbitals, made orthogonal by Löwdin's method, and our own script averages over energy, so counts and shares are approximate.", "A shell's centre is the mean energy of the middle 80% of its filled states, over all its element's atoms, and its marks are the means around their 10% and 90% points. Its count includes its share of the bonds, so a formally empty shell has one too.", "What a shell has below the lowest energy that is counted, as in the 2s bands of N, O and F, is left out, so its count can be short.", "Energies are from the valence-band top, and states are counted down to −12 eV, or −17 for In 5s. A shell may have gaps between its marks, so its centre is a mean and needn't be a level. Weight in a distant band can pull a mark far out, and the centre too.", "The U lowers the filled states of the shell that it acts on and raises the empty ones, so these figures depend on its size.", "The shares of the highest filled and the lowest empty state are means over any states that are degenerate with them. Those within 0.3 eV can differ, since a flatter band nearby can outweigh that state.", "The rest of the states lies in shells that aren't named, such as most elements' outer s, or in no orbital, as between the atoms. Most metals' empty p shells aren't projected on, so their neighbours' counts and shares take in part of that weight.", "These states are calculated without spin–orbit coupling, which would split In 5p.", "The remaining notes are on the crystal's structure and ground state.", "In our tests on five chlorides and bromides, the gap in r²SCAN with a U was up to 1.5 eV too narrow. We have tested no fluoride, whose gap may be several eV too narrow.", "r²SCAN+U can choose the wrong magnetic order, or give one to a crystal that really has none."], "caution": "The crystal's structure or ground state is in some doubt; see the notes after the results.", "values": {"filled_shells": {"In 5s": {"electrons_per_atom": 1.8, "centre_eV": -2.99, "lower_mark_eV": -7.2, "upper_mark_eV": -1.8}, "In 5p": {"electrons_per_atom": 0.5, "centre_eV": -6.02, "lower_mark_eV": -7.1, "upper_mark_eV": -2.9}, "Cr 3d": {"electrons_per_atom": 4.3, "centre_eV": -1.88, "lower_mark_eV": -6.6, "upper_mark_eV": -0.1}, "F 2p": {"electrons_per_atom": 5.7, "centre_eV": -5.98, "lower_mark_eV": -7.3, "upper_mark_eV": -4.7}}, "shares_within_0.3_eV_of_the_valence_band_top_percent": {"Cr 3d": 82, "F 2p": 13, "the rest": 4}, "shares_within_0.3_eV_of_the_conduction_band_bottom_percent": {"Cr 3d": 42, "In 5p": 37, "F 2p": 4, "In 5s": 1, "the rest": 16}, "shares_of_the_highest_filled_state_percent": {"Cr 3d": 81, "F 2p": 15, "the rest": 3}, "shares_of_the_lowest_empty_state_percent": {"In 5p": 44, "Cr 3d": 36, "F 2p": 2, "the rest": 18}, "other_spins_edge_below_the_valence_band_top_eV": 1.51, "other_spins_edge_above_the_conduction_band_bottom_eV": 0.45, "top_and_bottom_have_opposite_spins": false}, "structure": {"cell": {"a": 5.961, "c": 8.019}, "sites": [["Mg", "2a", 0, 0, 0], ["In", "4d", 0, 0.5, 0.25], ["Cr", "2b", 0, 0, 0.5], ["F", "4e", 0, 0, 0.2528], ["F", "8h", 0.2378, 0.2378, 0]], "relaxed_in": "r²SCAN+U (U = 1 eV on Cr)", "starting_structure": "a calculated one from the Alexandria database"}, "ground_state": {"method": "r²SCAN+U", "program": "our DFT code", "energy_above_hull_meV_per_atom": 124, "magnetic_order": "ferromagnetic", "kind_of_order_is_decided_in_this_method": false}, "notes_on_the_results": {"notes": ["The remaining notes are on the crystal's structure and ground state.", "The magnetic order is undecided, since the lowest states are too close to rank with confidence.", "The gap depends on the order: in r²SCAN+U and on the same k-points, another state, with opposed spins and no net moment, has a gap that is 0.26 eV wider.", "The electrons with a U may settle in several states, and this is the lowest that a search found in this cell."]}, "run_times": {"this_property": ["Our DFT code, r²SCAN+U single point with density of states (10 atoms, 6×6×6 k-mesh, 13×13×13 k-mesh for the density of states, spin-polarised): 25 s on 16 vCPUs (AMD EPYC)."]}}